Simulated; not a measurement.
{"formula": "KTl2CuCl5", "space_group": "I4cm", "property": "Bader charges", "method": {"name": "r²SCAN+U+rVV10 (U = 3 eV on Cu), with Bader's analysis of the density", "program": "our DFT code", "known_error": "In our tests on over 100 crystals, our DFT code's and VASP's mean charges of an element differed by 0.01 e in the median, and by about 0.3 e at most, in perchlorates, where our DFT code's match a calculation with all the electrons."}, "notes": ["Sites are numbered by element in the order of the structure's list, and are given only where an element's atoms differ by 0.05 e or more.", "A Bader charge is not an oxidation state: in a salt it's usually smaller, and in an alloy it also counts how the atoms share the space.", "Our own script averages the atoms' charges, and gives any maximum of the density on a bond between two like atoms of a non-metal or metalloid to those atoms.", "The values leave out spin–orbit coupling.", "The remaining notes are on the crystal's structure and ground state.", "In our tests on five chlorides and bromides, the gap in r²SCAN with a U was up to 1.5 eV too narrow.", "r²SCAN+U+rVV10 can choose the wrong magnetic order, or give one to a crystal that really has none.", "Where Cu is beyond divalent, the gap and the moments can be false: r²SCAN with a U gave both to LaCuO₃, whose films are paramagnetic metals (Wang et al., arXiv:2504.07369, 2025).", "With a U, an order of the d orbitals can distort a crystal far more than it really does."], "caution": "The crystal's structure or ground state is in some doubt; see the notes after the results.", "structure": {"cell": {"a": 8.085, "c": 14.572}, "sites": [["K", "4a", 0, 0, 0], ["Tl", "8c", 0.1571, 0.6571, 0.2456], ["Cu", "4b", 0.5, 0, 0.4956], ["Cl", "4a", 0, 0, 0.2455], ["Cl", "8c", 0.151, 0.651, 0.8999], ["Cl", "8c", 0.1561, 0.6561, 0.5943]], "relaxed_in": "r²SCAN+U+rVV10 (U = 3 eV on Cu)", "starting_structure": "a calculated one from the Alexandria database"}, "values": {"mean_charges_e": {"K": 0.89, "Tl": 0.76, "Cu": 0.94, "Cl": -0.67}, "charges_of_unlike_sites_e": {"Cl1": -0.71, "Cl2": -0.63, "Cl3": -0.69}, "mean_basin_volumes_Å3": {"K": 22.0, "Tl": 27.3, "Cu": 12.8, "Cl": 29.8}}, "ground_state": {"method": "r²SCAN+U+rVV10", "program": "our DFT code", "energy_above_hull_meV_per_atom": 37, "magnetic_order": "antiferromagnetic"}, "notes_on_the_results": {"notes": ["The remaining notes are on the crystal's structure and ground state.", "The crystal's relaxation began in space group I4/mcm with 18 atoms in the primitive cell, and didn't keep that symmetry.", "The ground state's band edges weren't searched for again with spin–orbit coupling, so its gap with that may be too wide."]}, "run_times": {"this_property": ["Our DFT code, r²SCAN+U+rVV10 single point with Bader charges (36 atoms, 108 k-points, spin-polarised): 4.5 min on 16 vCPUs (Intel Xeon)."]}}